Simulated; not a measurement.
{"formula": "TbAg3(CN)6·3H2O", "space_group": "P6_3/mcm", "property": "relaxed structure and formation energy", "method": {"name": "r²SCAN+rVV10", "program": "our DFT code", "known_error": "On molecular and organic crystals with hydrogen in our tests, none with a Hubbard U, it put 14 formation energies 0.1 eV per atom below their measured enthalpies, and made volumes 5% too small, on average. Its competing phases and elements may have used any of our builds. Put on one zero, their energies agreed within 0.13 meV per atom in nine of ten, but about one magnetic run in fifty ended in another state."}, "notes": ["The hull is built from a list of measured and predicted phases of these elements, in the same method. Most of those were relaxed by a learned potential and then loosely by DFT, which in a few left the potential's cell as it was.", "The formation energy leaves out zero-point energy, which matters with so much hydrogen.", "Our list of phases has no other structure of this formula, so none was compared.", "Tb is calculated as trivalent, with its 4f electrons held in the core, so their moment and levels are left out. Its PAW file is pslibrary's, regenerated with an added f projector that was set by agreement with VASP.", "Holding 4f in the core leaves false steps in formation energy from one lanthanide to the next. In our tests against measurement, and relative to La₂O₃, the sesquioxides in plain r²SCAN are bound too weakly by 0.4 eV for each Pr, 0.25 for Nd and 0.1 for Sm, and too strongly by up to 0.1 for Tb to Er and 0.2 for Tm. Gd's and Lu's, with 4f in the valence, are 0.15 and 0.2 too weak on that scale. The steps are smaller in alloys. The energy above the hull mostly cancels these steps. A frozen 4f shell overstates the lanthanides' contraction. In our r²SCAN tests against measured cells, insulators' volumes were typically 2% too large with Pr or Nd and 1 to 2% too small with Dy to Tm, against 0.5% too large with Y, La or Lu. Tb's filled 4f level can really lie above the anions' bands, and narrow the gap greatly. Tb₂O₃'s measured optical gap is 3.8 eV (quoted by Gillen et al., arXiv:1208.0503), while in our test HSE06 gave 5.1 with Tb's 4f shell frozen.", "r²SCAN+rVV10 puts Cu's and Ag's filled d levels too high, so such a compound's gap is typically 0.6 to 1.1 eV too narrow, and can close."], "caution": "Some of these results are doubtful; see the notes after them.", "values": {"formation_energy_eV_per_atom": -0.369, "energy_above_hull_meV_per_atom": 321, "band_gap_eV": 2.4, "gap_is_direct": true, "least_direct_gap_eV": 2.4, "density_g_per_cm3": 3.54, "volume_Å3_per_atom": 13.01, "magnetic_order_without_4f_moments": "none", "dimensions_of_bonding": 3, "is_polar": false, "nearest_neighbours_Å": {"O–H": 0.97, "C–N": 1.16, "Ag–C": 2.04, "Tb–O": 2.36}, "neighbours": {"Ag": "2 C at 2.04 Å (180° apart) and 4 Ag at 3.16 Å", "Tb": "3 O at 2.36 Å and 6 N at 2.52 Å [TbO₃N₆ tricapped trigonal prism]", "C": "1 N at 1.16 Å and 1 Ag at 2.04 Å (N–C–Ag 180°)", "O": "2 H at 0.97 Å (106° apart) and 1 Tb at 2.36 Å", "N": "1 C at 1.16 Å and 1 Tb at 2.52 Å", "H": "1 O at 0.97 Å, facing 1 N at 2.01 Å (O–H···N 160°)"}, "lowest_mixture_of_other_formulas": [{"formula": "C3H6N6", "space_group": "P2_1/c", "share_of_atoms": 0.567, "formation_energy_eV_per_atom": -0.23}, {"formula": "Ag", "share_of_atoms": 0.12}, {"formula": "Tb2O2(CO3)", "space_group": "Cmcm", "share_of_atoms": 0.107, "formation_energy_eV_per_atom": -3.135, "structure_is_by_analogy": true}, {"formula": "C", "share_of_atoms": 0.1}, {"formula": "Tb(CO3)(OH)", "space_group": "P2_12_12_1", "share_of_atoms": 0.093, "formation_energy_eV_per_atom": -2.409, "structure_is_by_analogy": true}, {"formula": "N2", "space_group": "P4_2/mnm", "share_of_atoms": 0.013, "formation_energy_eV_per_atom": -0.047, "structure_is_from": "the Materials Project"}], "energy_above_that_mixture_meV_per_atom": 321}, "measured": ["Measured at 290 K: a = 6.669 Å and c = 18.371 Å (Kalachnikova et al., Acta Crystallographica E, 2007; COD 2214377). The relaxed volume is 8.1% smaller. In the measured cell, the relaxed fractional coordinates put every atom but H within 0.08 Å of its measured place, and every H within 0.31 Å. A measured place of H is often rough, above all where it was found with X-rays, which hardly see H and put it too near the atom that it is bonded to. One C atom's nearest N in the measured crystal lies at 1.13 Å, and in the relaxed one those two lie 1.16 Å apart. Either the calculation or the measurement may be at fault, since published coordinates are often much less sure than the cell.", "Measured: volume 14.15 Å³/atom (290 K, diffraction)."], "structure": {"cell": {"a": 6.311, "c": 18.861}, "sites": [["Ag", "6f", 0.5, 0, 0], ["Tb", "2a", 0, 0, 0.25], ["C", "12k", 0.3506, 0, 0.0961], ["O", "6g", 0.6261, 0, 0.25], ["N", "12k", 0.2669, 0, 0.1509], ["H", "12k", 0.4659, 0, 0.7088]], "relaxed_in": "r²SCAN+rVV10", "before_relaxation": {"source": "a measured one from the Crystallography Open Database", "space_group": "P6_3/mcm", "cell": {"a": 6.669, "c": 18.371}, "sites": [["Ag", "6f", 0.5, 0, 0], ["Tb", "2a", 0, 0, 0.25], ["C", "12k", 0.3442, 0, 0.097], ["O", "6g", 0.637, 0, 0.25], ["N", "12k", 0.2586, 0, 0.1502], ["H", "12k", 0.4199, 0, 0.7086]]}}, "notes_on_the_results": {"notes": ["DFT reaches this structure both by itself and after a learned potential has taken the relaxation's first steps. No distortion of lower symmetry was looked for, except any that an order of spins or orbitals brings, so the crystal may be unstable against one.", "Its volume ends 8% smaller than in the measured structure from which it began.", "The formation energy is relative to fcc Ag, hcp Tb (taken without spin, though weak 5d moments would lower that metal by about 20 meV per atom in r²SCAN with 4f frozen), graphite, O₂ molecules, N₂ molecules and H₂ molecules.", "The relaxed crystal is itself among the listed phases, one from the Materials Project, and the Materials Project or the COD lists a sample in its space group.", "No moments survive from a start with parallel spins.", "The band gap is direct, at Γ."]}, "run_times": {"relaxation_and_ground_state": ["The learned potential PET-OMat, first guess at the structure, which DFT may not use (50 atoms): 8 s on 4 vCPUs (Intel Xeon).", "Our DFT code, r²SCAN+rVV10 single point, 3 runs (50 atoms): from 17 s (72 k-points) to 18 s (32 k-points, spin-polarised) on 16 vCPUs (AMD EPYC), summing to 53 s.", "Our DFT code, r²SCAN+rVV10 relaxation, 2 runs (50 atoms, 7 steps): 17 s (18 k-points) and 20 s (32 k-points) on 16 vCPUs (AMD EPYC).", "Our DFT code, r²SCAN+rVV10 single point with band energies, 2 runs (50 atoms, 32 k-points): 7 s (bands at 3 k-points) and 22 s (bands at 40 k-points) on 16 vCPUs (AMD EPYC).", "Together these used 32 vCPU-minutes."]}}